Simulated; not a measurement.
{"formula": "CrSi", "space_group": "P2_13", "property": "relaxed structure and ground state", "method": {"name": "PBEsol", "program": "dft", "in_general": "The crystal is relaxed with density functional theory in a plane-wave PAW code, using PBEsol, a GGA functional, with spin. DFT starts from a learned potential's guess (PET-MAD or PET-OMat) where that lies near the starting structure, and from the starting structure too where the guess goes far. A few collinear magnetic orders are tried wherever a moment survives, and the relaxation keeps the starting symmetry unless such an order lowers it. All this is at 0 K, for perfectly ordered crystals, without zero-point energy, spin–orbit coupling, a Hubbard U or long-range dispersion forces."}, "values": {"volume_Å3_per_atom": 11.76, "density_g_per_cm3": 5.65, "formation_energy_eV_per_atom": -0.366, "band_gap_eV": 0.0, "magnetic_order": "none"}, "structure": {"cell": {"a": 4.548}, "sites": [["Cr", "4a", 0.1121, 0.1121, 0.1121], ["Si", "4a", 0.4022, 0.4022, 0.4022]], "relaxed_in": "PBEsol", "starting_structure": "a measured one from the Crystallography Open Database", "before_relaxation": {"space_group": "P2_13", "cell": {"a": 4.62}, "sites": [["Cr", "4a", 0.114, 0.114, 0.114], ["Si", "4a", 0.404, 0.404, 0.404]]}}, "measured": ["Measured at an unlisted temperature: a = 4.620 Å (Arkiv foer Kemi, Mineralogi och Geologi, A 11, 1, 1934; COD 1010034). Cells that old were often given in kX units, and so may be 0.2% too short. The relaxed volume is 4.6% smaller. In the measured cell, the relaxed fractional coordinates put every atom within 0.02 Å of its measured place."], "notes_on_the_results": {"notes": ["Relaxed CrSi: space group P2_13, 8 atoms in the primitive cell, 11.76 Å³ per atom, 5.65 g/cm³", "Neighbours: Cr has 7 Si (1 at 2.28, 3 at 2.41 and 3 at 2.53 Å) and 6 Cr at 2.79 Å. Si has 7 Cr (1 at 2.28, 3 at 2.41 and 3 at 2.53 Å). The shortest Si–Si distance is 2.81 Å.", "Formation energy: −0.366 eV per atom, from bcc Cr (space group Im-3m) and Si (space group Fd-3m).", "Magnetism: no moments. No lower state came from starting with parallel or opposed spins.", "Band gap (PBEsol): none, so it is a metal. The density of states at the Fermi level, averaged over about 0.1 eV, is 1.07 per eV per atom."]}, "run_times": {"this_calculation": ["PBEsol single point, 9 runs: from 3 s (8 atoms, 432 k-points, light settings) to 22 s (16 atoms, 6×6×6 k-mesh, spin-polarised, light settings) on 4 vCPUs (AMD EPYC), summing to 72 s.", "PBEsol single point, 8 runs (16 atoms, spin-polarised, light settings): from 6 s (6×6×6 k-mesh) to 23 s (216 k-points) on 16 vCPUs, summing to 85 s.", "PBEsol relaxation, 3 runs (8 atoms, 432 k-points): from 6 s (5 steps) to 13 s (spin-polarised, 7 steps) on 4 vCPUs (AMD EPYC), summing to 29 s.", "PBEsol relaxation, 2 runs (8 atoms, 432 k-points, spin-polarised, 7 steps): 16 to 42 s each on 16 vCPUs (AMD EPYC).", "PBEsol single point (8 atoms, 432 k-points, spin-polarised, light settings): 26 s on 4 vCPUs (AMD EPYC).", "PBEsol single point with band energies (8 atoms, 432 k-points, bands at 121 k-points): 5 s on 4 vCPUs (AMD EPYC).", "Together these used 47 vCPU-minutes."]}}